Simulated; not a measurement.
{"step": "cyclo[CH(SiCl2)CHCHCHCH]* → cyclo[CH(SiCl)CHCHCHCH]* + Cl*", "face": "tetragonal MoSi₂(112)", "about": "Part of a network of reactions for the thermal atomic layer deposition of MoSi2 on itself. The slab was cut from the crystal at rev-vdW-DF2's lattice (a = 3.215, c = 7.867 Å), and is 8.3 Å thick, with its lowest 57% of atoms held and Si outermost. In rev-vdW-DF2 it had the lowest surface energy of 19 endings of 9 low-index faces that aren't polar, each in its smallest cell, at chemical potentials midway between those of the film's equilibria with its two neighbouring solids. In rev-vdW-DF2's tests of this slab with Cl, CO and an adatom, a finer k-mesh than the energies' moved an energy of adsorption by up to 0.02 eV (1.8%), a wider cell (where the site was the same) by 0.03 eV (2.3%), and more held layers by 0.09 eV (7.4%), where the percentages are of those energies' mean size. Its outer atoms shift off their symmetric places, in patterns that lie within 0.02 eV a cell of one another. The film is taken to be this form of the crystal, though it may grow in another, or be amorphous.", "method": "Plane-wave PAW DFT in our DFT code. rev-vdW-DF2 made the structures and vibrations, from starts that learned potentials proposed, and r²SCAN+rVV10, optB88-vdW and RPBE are single points on those structures. optB88-vdW is close kin to rev-vdW-DF2, so their agreement shows little, and RPBE has no dispersion, so it binds large fragments too weakly. A star marks what is adsorbed. Each fragment is alone in its cell on a clean face, where a film that grows is crowded and rough. Energies are electronic, with no zero-point energy unless they say so. The slab is Mo24Si60, with its lowest 48 atoms held, in a cell of 1.24 nm² by 25 Å, with a dipole correction. Its k-mesh is 2×2 shifted for structures and 3×3 for energies, which are extrapolated from a Gaussian smearing of 0.2 eV. Each energy had a search for lower electronic states. rev-vdW-DF2's also tested for a magnet, and the other methods have spin only where it found one. Wavenumbers are with the slab held still, so by the reduced mass the stretch of a bond to one of its atoms is too low, by up to about half where that atom is much the lighter. Reactants and products are each at their lowest found, and apart, from runs that aren't among those timed here. Atoms count as bonded within 1.22 times the sum of their covalent radii plus 0.1 Å, and hollows of different stacking aren't told apart.", "search": "The learned potential PET-MAD began 18 scans and 40 guesses with the bonds half made, and refined the lowest, which it also tried at 24 other places. Another learned potential climbed from 32 copies of the lowest tops. DFT tried 3 of the lowest paths, and a lower one may exist. Moves between sites and conformers are taken to be faster than the step. One calculator jumped between all these structures, which is the likely cause of any warning on its trajectory's energy.", "known_errors": ["Against 15 barriers of small molecules on Ru, Rh, Ir and NiAl, derived from measurements (three are those of functionals that match molecular beams, one of them RPBE), the mean absolute error was 0.41 eV (46% of the mean size) in rev-vdW-DF2, 0.50 (55%) in r²SCAN+rVV10, 0.35 (39%) in optB88-vdW and 0.16 (18%) in RPBE. On average rev-vdW-DF2 put the 7 from the gas 0.56 eV (77%) too low, the 5 splittings on the surface 0.29 eV (31%) too low and the 3 recombinations 0.28 eV (22%) too high. In rev-vdW-DF2, 29 differences between them of over 0.2 eV (0.87 on average) were 58% off, and 86% had the right sign. So rev-vdW-DF2 missed our pass mark (0.2 eV and 25%, with differences under 50% off and 85% right in sign). RPBE met it. Trends between faces are barely tested. No measured case had a halogen, a precursor or a large ligand, or was on Mo or a silicide.", "A random 162 steps were searched again on PET-MAD alone, about three times as hard and from another seed. In rev-vdW-DF2 its top was over 0.1 eV lower (about 14% of a typical barrier) in 24, and that much higher in 11. Only 10 of the lower ones were converged saddles that lead to the products, and those were at most 0.5 eV lower.", "As a test of the program alone, VASP made r²SCAN+rVV10 single points on the same structures for 1099 steps of smaller fragments without spin. Its barriers differed from our DFT code's by a mean 0.004 eV (0.6% of their mean size), and by at most 0.03."], "outcome": "The top is a saddle that was converged on DFT's forces, with a negative curvature along its mode. DFT relaxations from its two sides gave the structures before and after it. Those could stop at 0.05 eV/Å, so either may be a shelf and no true minimum.", "top_above_the_reactants_eV": {"rev-vdW-DF2": 0.82, "r²SCAN+rVV10": 0.92, "optB88-vdW": 0.78, "RPBE": 0.86, "range": "0.14 eV, 17% of their mean size (0.14 eV without RPBE)"}, "reaction_energy_eV": {"rev-vdW-DF2": -0.06, "r²SCAN+rVV10": -0.05, "optB88-vdW": -0.07, "RPBE": -0.25, "range": "0.20 eV, 186% of their mean size (0.02 eV without RPBE)", "signs": "agree"}, "rates": {"about": "By transition-state theory, at kT/h over the highest in free energy of the top and the two sides, with no tunnelling, diffusion or count of equivalent paths. Where two fragments meet, a constant is per site, and is to be multiplied by both coverages. The adsorbate's atoms vibrate harmonically on a rigid slab, with imaginary modes and those under 50 cm⁻¹ raised to that, which understates the entropy of what is loosely bound.", "°C": [200, 300, 400], "forward": {"rev-vdW-DF2_zero_point_change_to_the_top_eV": -0.02, "rev-vdW-DF2_prefactor_over_the_top_at_300_°C_per_s": "4.1e+12", "log10_rate_constant_per_s": {"rev-vdW-DF2": [4.1, 5.6, 6.7], "r²SCAN+rVV10": [3.0, 4.7, 5.9], "optB88-vdW": [4.5, 5.9, 7.0], "RPBE": [3.7, 5.3, 6.4], "range": [1.5, 1.2, 1.1], "range_without_RPBE": [1.5, 1.2, 1.1]}}, "backward": {"rev-vdW-DF2_zero_point_change_to_the_top_eV": -0.01, "rev-vdW-DF2_prefactor_over_the_top_at_300_°C_per_s": "2.3e+12", "log10_rate_constant_per_s": {"rev-vdW-DF2": [3.1, 4.7, 5.9], "r²SCAN+rVV10": [2.1, 3.9, 5.2], "optB88-vdW": [3.4, 5.0, 6.1], "RPBE": [0.7, 2.8, 4.2], "range": [2.7, 2.2, 1.9], "range_without_RPBE": [1.3, 1.1, 0.9]}}}, "in_rev-vdW-DF2": {"apart": {"cyclo[CH(SiCl2)CHCHCHCH]*": "Si to 1 Mo and 1 Si; C to 1 Si (×4)", "Cl*": "Cl to 1 Si", "cyclo[CH(SiCl)CHCHCHCH]*": "Si to 1 Mo and 2 Si; C to 1 Si (×4)"}, "along_the_path": {"before": {"eV_against_the_top_on_the_structures_mesh": -0.81, "parting_Si2–Cl3_Å": 2.12, "bonded": "Si to 1 Mo and 1 Si; C to 1 Si (×4)"}, "top": {"eV_against_the_top_on_the_structures_mesh": 0.0, "parting_Si2–Cl3_Å": 2.92, "bonded": "Si to 1 Mo and 2 Si; Cl to 1 Si; C to 1 Si (×4)"}, "after": {"eV_against_the_top_on_the_structures_mesh": -0.76, "parting_Si2–Cl3_Å": 5.34, "bonded": "Si to 1 Mo and 2 Si; Cl to 1 Si; C to 1 Si (×4)"}}, "at_the_top": {"bonds_to_the_slab_Å": {"Si2–Mo(s)": [2.43], "Si2–Si(s)": [2.79, 2.92], "Cl3–Si(s)": [2.29], "C6–Si(s)": [1.94], "C8–Si(s)": [1.98], "C10–Si(s)": [2.0], "C12–Si(s)": [1.97]}, "own_bonds_Å": {"Cl1–Si2": 2.1, "Si2–C4": 1.92, "C4–C6": 1.54, "C6–C8": 1.54, "C8–C10": 1.53, "C4–C12": 1.56, "C10–C12": 1.57}, "bader_charge_e": -2.73, "bader_charges_e": {"Cl1": -0.74, "Si2": 1.44, "Cl3": -0.68, "C4": -0.61, "C6": -0.59, "C8": -0.55, "C10": -0.53, "C12": -0.58}, "work_function_eV": {"clean": 4.58, "with_it": 4.42}, "d_band_centre_of_the_bonded_atoms_when_clean_eV": -0.28, "largest_move_of_a_slab_atom_Å": 0.89, "wavenumbers_cm-1": "84i 65 96 103 160 174 210 247 262 340 347 397 454 497 531 585 676 689 732 835 862 895 978 979 995 1003 1044 1049 1065 1148 1165 1203 1221 1226 2919 2934 2948 2960 2984", "structure_Å": "Cl1 0.00 0.00 2.66; Si2 -0.67 -1.52 1.37; Cl3 -3.40 -0.95 2.20; C4 -0.48 -3.18 2.31; H5 -0.47 -3.06 3.41; C6 -1.65 -4.03 1.81; H7 -2.50 -4.04 2.51; C8 -1.11 -5.44 1.50; H9 -1.60 -6.23 2.10; C10 0.41 -5.43 1.71; H11 0.69 -5.95 2.64; C12 0.81 -3.92 1.81; H13 1.63 -3.79 2.53; Mo(s) -0.64 -1.77 -1.05; Si(s) -2.26 -3.41 0.08; Si(s) 1.67 -0.81 -0.24; Si(s) -4.52 -0.42 0.27; Si(s) -1.58 -6.03 -0.33; Si(s) 1.12 -6.45 0.13; Si(s) 1.51 -3.20 0.12"}}, "doubts": ["Some of these results are doubtful; see the notes after them."], "notes_on_the_results": {"doubts": ["cyclo[CH(SiCl2)CHCHCHCH]* moves an atom of the slab by 1.02 Å, so it doesn't simply lie on the face as that was cut.", "cyclo[CH(SiCl)CHCHCHCH]* moves an atom of the slab by 0.77 Å, so it doesn't simply lie on the face as that was cut.", "The top moves an atom of the slab by 0.89 Å, so it doesn't simply lie on the face as that was cut."]}, "run_times": ["a search for a fragment's poses with the learned potential PET-MAD (97 atoms): 680 s on 16 vCPUs (AMD EPYC).", "a search for a step's saddles with the learned potential PET-MAD (97 atoms): 846 s on 16 vCPUs (AMD EPYC).", "rev-vdW-DF2 search for a saddle and its ends in our DFT code, with the learned potential PET-MAD choosing the steps, 2 runs (97 atoms): 404 to 2,032 s each on 16 vCPUs (AMD EPYC, Intel Xeon).", "rev-vdW-DF2 relaxation of a slab in our DFT code (84 atoms): 23 s on 16 vCPUs (AMD EPYC).", "rev-vdW-DF2 single point on a slab in our DFT code, with a search for lower electronic states, 3 runs (84 to 97 atoms): 16 to 217 s each on 16 vCPUs (AMD EPYC).", "r²SCAN+rVV10 single point on a slab in our DFT code, with a search for lower electronic states, 2 runs (84 to 97 atoms): 92 to 304 s each on 16 vCPUs (AMD EPYC, Intel Xeon).", "optB88-vdW single point on a slab in our DFT code, with a search for lower electronic states, 2 runs (84 to 97 atoms): 29 to 55 s each on 16 vCPUs (AMD EPYC).", "RPBE single point on a slab in our DFT code, with a search for lower electronic states, 2 runs (84 to 97 atoms): 29 to 41 s each on 16 vCPUs (AMD EPYC).", "searches for saddles and their ends with a learned potential, and not DFT (97 atoms): 22 s on one shared H100.", "rev-vdW-DF2 force constants of an adsorbate by finite differences in our DFT code, 3 runs (97 atoms): 293 to 337 s each on 16 vCPUs (AMD EPYC)."]}